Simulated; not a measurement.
{"formula": "Ag3CoF6", "space_group": "Immm", "property": "Bader charges", "method": {"name": "r²SCAN+U (U = 2.3 eV on Co), with Bader's analysis of the density", "program": "our DFT code", "known_error": "In our tests on over 100 crystals, our DFT code's and VASP's mean charges of an element differed by 0.01 e in the median, and by about 0.3 e at most, in perchlorates, where our DFT code's match a calculation with all the electrons."}, "notes": ["Sites are numbered by element in the order of the structure's list, and are given only where an element's atoms differ by 0.05 e or more.", "A Bader charge is not an oxidation state: in a salt it's usually smaller, and in an alloy it also counts how the atoms share the space.", "Our own script averages the atoms' charges, and gives any maximum of the density on a bond between two like atoms of a non-metal or metalloid to those atoms.", "The remaining notes are on the crystal's structure and ground state.", "r²SCAN+U puts Cu's and Ag's filled d levels too high, so such a compound's gap is typically 1 to 2 eV too narrow, and can close."], "structure": {"cell": {"a": 5.41, "b": 6.255, "c": 8.271}, "sites": [["Ag", "2a", 0, 0, 0], ["Ag", "4j", 0.5, 0, 0.2797], ["Co", "2c", 0.5, 0.5, 0], ["F", "4i", 0, 0, 0.2776], ["F", "8n", 0.2572, 0.295, 0]], "relaxed_in": "r²SCAN+U (U = 2.3 eV on Co)", "starting_structure": "a calculated one from the Open Quantum Materials Database"}, "values": {"mean_charges_e": {"Ag": 0.84, "Co": 1.73, "F": -0.71}, "charges_of_unlike_sites_e": {"Ag1": 0.88, "Ag2": 0.82}, "mean_basin_volumes_Å3": {"Ag": 19.6, "Co": 6.8, "F": 12.4}}, "ground_state": {"method": "r²SCAN+U", "program": "our DFT code", "energy_above_hull_meV_per_atom": 92, "magnetic_order": "none"}, "notes_on_the_results": {"notes": ["The remaining notes are on the crystal's structure and ground state.", "The crystal's relaxation began in space group Fm-3m with 10 atoms in the primitive cell, and didn't keep that symmetry.", "The crystal lies 92 meV per atom above another structure of this formula, one from Alexandria in space group P2_1/c."]}, "run_times": {"this_property": ["Our DFT code, r²SCAN+U single point with Bader charges (10 atoms, 288 k-points): 30 s on 4 vCPUs (Intel Xeon)."]}}